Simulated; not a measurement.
{"formula": "Mn2FeF6", "space_group": "P4_2/mnm", "property": "dielectric response", "method": {"name": "r²SCAN+U (U = 1.7 eV on Mn and 2.5 eV on Fe) finite displacements for the vibrations and the Born charges, by forces and Berry phases, and HSE06 perturbation theory for the electronic permittivity, at 0 K, in its magnetic order", "program": "dft", "known_error": "In our tests of this method on magnetic insulators in which HSE06 gave a value, most of them with a U, the electronic permittivity was typically 5% from the measured one (12 crystals, whose mean errors reached 10%), and the static one typically 7% (15, many measured at room temperature, whose mean errors reached 21%)."}, "notes": ["Perturbation theory here doesn't take r²SCAN with spin, so the electronic permittivity is HSE06's, on the same structure.", "The indices and the reflectance, at normal incidence, hold well below the gap and above the vibrations, and the polarisability is by Clausius and Mossotti's relation. A single permittivity is a mean over directions, and the single index and the reflectance follow from the mean electronic permittivity. The principal indices are listed lowest first, and the birefringence is their spread.", "Tensors have x along a and y in the plane of a and b, and a Born tensor is that of the atom at its site's listed position, with a row for each direction of the field. An element's sites are numbered in the structure's order.", "The listed frequencies are harmonic, at Γ and transverse, with each degenerate set given once. Stability away from Γ wasn't calculated.", "The remaining notes are on the crystal's structure and ground state.", "In our tests on five chlorides and bromides, the gap in r²SCAN with a U was up to 1.5 eV too narrow. We have tested no fluoride, whose gap may be several eV too narrow.", "r²SCAN+U can choose the wrong magnetic order, or give one to a crystal that really has none."], "structure": {"cell": {"a": 4.828, "c": 9.951}, "sites": [["Mn", "4e", 0, 0, 0.3331], ["Fe", "2a", 0, 0, 0], ["F", "4f", 0.2975, 0.2975, 0], ["F", "8j", 0.3058, 0.3058, 0.3345]], "relaxed_in": "r²SCAN+U (U = 1.7 eV on Mn and 2.5 eV on Fe)", "starting_structure": "a calculated one from the Alexandria database"}, "values": {"static_permittivity": 7.32, "electronic_permittivity": 2.32, "ionic_permittivity": 5.0, "refractive_index": 1.52, "principal_refractive_indices": [1.515, 1.515, 1.536], "birefringence": 0.021, "reflectance_below_the_gap": 0.043, "electronic_polarisability_Å3_per_formula_unit": 8.45, "static_permittivity_tensor": [[7.75, 0, 0], [0, 7.75, 0], [0, 0, 6.45]], "electronic_permittivity_tensor": [[2.3, 0, 0], [0, 2.3, 0], [0, 0, 2.36]], "born_charges_e": [{"site": "Mn", "mean": 2.36, "tensor": [[2.28, 0.18, 0], [0.18, 2.28, 0], [0, 0, 2.51]]}, {"site": "Fe", "mean": 2.27, "tensor": [[2.23, 0.32, 0], [0.32, 2.23, 0], [0, 0, 2.35]]}, {"site": "F1", "mean": -1.18, "tensor": [[-1.16, -0.47, 0], [-0.47, -1.16, 0], [0, 0, -1.21]]}, {"site": "F2", "mean": -1.16, "tensor": [[-1.12, -0.41, -0.02], [-0.41, -1.12, -0.02], [-0.01, -0.01, -1.24]]}], "infrared_active_frequencies_cm-1": [96, 139, 165, 206, 245, 260, 288, 293, 330, 366, 379, 457], "permittivity_that_each_adds": [0.06, 1.38, 1.12, 0.0, 0.12, 0.01, 1.11, 0.0, 0.13, 0.1, 0.96, 0.0], "other_optical_frequencies_cm-1": [54, 84, 112, 117, 124, 131, 184, 187, 198, 200, 200, 214, 233, 241, 283, 330, 331, 341, 343, 357, 366, 444, 449, 455, 484], "highest_polar_longitudinal_frequency_cm-1": 511}, "ground_state": {"method": "r²SCAN+U", "program": "dft", "energy_above_hull_meV_per_atom": 2, "magnetic_order": "antiferromagnetic"}, "notes_on_the_results": {"notes": ["Of the 5.00 that the ions add to the mean permittivity, 1.38 comes from the vibration at 139 cm⁻¹ (kinetic energy 79% F and 20% Mn), 1.12 from that at 165 cm⁻¹ (81% F and 14% Fe) and 1.11 from that at 288 cm⁻¹ (65% F, 18% Fe and 17% Mn). The polar vibrations' mean frequency, weighted by what each adds and taken over inverse squares, is 190 cm⁻¹.", "The lowest optical vibration's kinetic energy is 100% F, and the highest one's 100% F.", "The structure's symmetry forbids piezoelectricity.", "For comparison, the crystal was relaxed again and calculated wholly in PBEsol, with a U of 3.5 eV on Fe and 3.9 eV on Mn. Its volume there is 0.1% larger. Its gap on the k-mesh is then 2.55 eV. That gives a mean electronic permittivity of 2.55 and a static one of 7.91, with the lowest vibration at 56 cm⁻¹. That relaxation, and any run in PBEsol with phonons or Berry phases, count in this record's times, but not in its values."]}, "run_times": {"this_property": ["r²SCAN+U finite-difference Γ-point phonons with their ground state (18 atoms, 64 k-points, spin-polarised): 6.1 min on 16 vCPUs (AMD EPYC).", "r²SCAN+U single point with Berry-phase polarisation, 6 runs (18 atoms, 108 k-points, spin-polarised): 22 to 37 s each on 4 vCPUs (AMD EPYC), summing to 3.4 min.", "r²SCAN+U single point with Berry-phase polarisation, 7 runs (18 atoms, 108 k-points, spin-polarised): 21 to 56 s each on 16 vCPUs (AMD EPYC), summing to 4.1 min.", "HSE06 single point (18 atoms, 18 k-points, spin-polarised): 84 s on 16 vCPUs (Intel Xeon).", "HSE06 DFPT permittivity and Born charges with their ground state (18 atoms, 18 k-points, further k-points of its own for the field's response, spin-polarised): 7.7 min on 16 vCPUs (AMD EPYC).", "PBEsol+U single point, 5 runs (18 atoms, spin-polarised): from 8 s (32 k-points, light settings) to 30 s (192 k-points) on 4 vCPUs (AMD EPYC), summing to 80 s.", "PBEsol+U search for the lowest filling of the orbitals, 2 runs (18 atoms, 18 k-points, spin-polarised, light settings): 12 to 30 s each on 4 vCPUs (AMD EPYC).", "PBEsol+U relaxation (18 atoms, 75 k-points, spin-polarised, 5 steps): 12 s on 16 vCPUs (AMD EPYC).", "PBEsol+U single point with band energies, 2 runs (18 atoms, 192 k-points, spin-polarised): 11 s (bands at 9 k-points) and 16 s (bands at 66 k-points) on 16 vCPUs (AMD EPYC).", "PBEsol+U DFPT Γ-point phonons, permittivity and Born charges with their ground state (18 atoms, 64 k-points, 64-point k-mesh for the field's response in a reduced basis, spin-polarised): 17 min on 16 vCPUs (AMD EPYC).", "Together these used 10 vCPU-hours."]}}